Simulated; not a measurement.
{"formula": "Pt3Rh2Se10", "space_group": "P-3m1", "property": "optical response and colour of a metal", "method": {"name": "r²SCAN+rVV10", "program": "dft", "known_error": "In our tests on 21 metals, its reflectance near 633 nm missed the measured one by 4 percentage points in the median, but by 19 to 28 in copper, TiN and AuAl₂, and in an earlier test by 38 in VN."}, "notes": ["The spectrum is that of independent particles, without local fields or spin–orbit coupling. The free electrons' damping isn't calculated, but taken as 0.1 eV. The transitions between bands are smeared by 0.1 eV, and their lifetimes, which would smooth peaks and dips, are left out.", "A reflectance is a flat surface's at normal incidence, and the colour is that of its mirror reflection in daylight. They and ε are means over polarisations. The film is free-standing and has that mean ε, and the sunlight is AM1.5G. The sphere is far smaller than the wavelength, and a value for a range is a mean over photon energy. The dip is the lowest clear local minimum from 390 to 750 nm, and its place is only rough.", "Local fields would change ε most for light polarised perpendicular to its layers.", "The lowest plasmon is taken as the first energy at which ε₁ rises through zero with an ε₂ under 2, or under 5 if that zero is sharp. The strongest peak of energy loss can lie far higher. Over 8 eV ε₁ often grazes zero, so the plasmon can be many eV wide, and another zero could have counted. Its energy hasn't been tested against measurement."], "values": {"unscreened_plasma_energy_of_free_electrons_eV": 2.0, "least_unscreened_plasma_energy_over_polarisations_eV": 0.97, "polarisation_of_plasmon_and_onset": "across c", "lowest_plasmon_eV": 21.37, "interband_onset_eV": null, "reflectance_percent": {"450 nm": 51, "550 nm": 48, "633 nm": 52, "650 nm": 51}, "permittivity_at_633_nm": {"ε1": 4.4, "ε2": 22}, "dip_in_reflectance": {"wavelength_nm": 520, "reflectance_percent": 47}, "interband_ε2": {"0.5 eV": 76, "0.75 eV": 32, "1 eV": 29, "1.25 eV": 20, "1.5 eV": 24, "2 eV": 21, "3 eV": 17, "5 eV": 4.9}, "colour_CIELAB": {"L*": 75, "a*": 4, "b*": -2, "C*": 4}, "sunlight_absorbed_by_an_opaque_piece_percent": 48, "daylight_through_a_10_nm_film_percent": 24, "width_of_hyperbolic_range_eV": 0.0, "absorption_of_a_small_sphere_in_water_um2_per_um3": {"400 to 700 nm": 13, "700 to 1350 nm": 5.0}, "mean_interband_ε2_from_800_to_2500_nm": 30}, "structure": {"cell": {"a": 3.709, "c": 25.496}, "sites": [["Pt", "1a", 0, 0, 0], ["Pt", "2c", 0, 0, 0.2068], ["Rh", "2c", 0, 0, 0.4021], ["Se", "2d", "1/3", "2/3", 0.0513], ["Se", "2d", "1/3", "2/3", 0.2583], ["Se", "2d", "1/3", "2/3", 0.4524], ["Se", "2d", "1/3", "2/3", 0.6465], ["Se", "2d", "1/3", "2/3", 0.8444]], "relaxed_in": "r²SCAN+rVV10", "starting_structure": "a calculated one from the Materials Project"}, "ground_state": {"method": "r²SCAN+rVV10", "program": "dft", "energy_above_hull_meV_per_atom": 27, "magnetic_order": "none"}, "notes_on_the_results": {"notes": ["The free electrons' plasma energy is 2.00 eV (2.4 across c and 1.0 along c). The plasmon is given for light polarised across c, where the crystal conducts best. That polarisation's ε₁ first rises through zero at 0.26 eV, but with an ε₂ of 68 that is too damped to count as a plasmon. The lowest zero that is sharp, or has little loss, is the plasmon at 21.37 eV.", "Up to 8 eV, the mean ε₂ of the transitions between bands has local peaks of 84 at 0.4 eV and 5.9 at 7.2 eV. For light polarised across c, the ε₂ of the transitions between bands is already over 1 at 0.3 eV, the lowest energy that is looked at, so no onset is given. A clear window, in which it stays under 1 just above the plasmon, is looked for only where the plasmon lies under 5 eV.", "At 633 nm, depending on the polarisation, it reflects 55% across c and 46% along c, a contrast of 9 points.", "The absorption of a small sphere of it in water has no strong, clear peak between 0.5 and 5 eV, but rises to 76 μm² per μm³ by 5 eV. The sphere's plasmon needs ε₁ near −3.5 and a small ε₂.", "From 3.96 eV to 5.42 eV, ε₁ is negative for one polarisation and positive for another, and that is the widest of several such stretches. But to count as hyperbolic it has to be larger in size than ε₂ in both, and no such range is 0.05 eV wide. Within that stretch it comes nearest at 4.55 eV, where ε is −2.4 + 4.9i across c and 2.6 + 5.4i along c."]}, "run_times": {"this_property": ["r²SCAN+rVV10 single point with independent-particle optics (15 atoms, 288 k-points, 237 bands, k·p interpolation between the k-points): 49 s on 16 vCPUs (AMD EPYC)."]}}